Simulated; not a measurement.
{"material": "amorphous La₀.₇Al₀.₃O₀.₉₁N₀.₃₉ on monolayer MoTe₂", "family": "amorphous insulators on monolayer channels", "design": {"channel": "MoTe2", "host": "La", "guest": "Al", "share": 0.3, "nitrogen": 0.3}, "what": "one cell of amorphous La₀.₇Al₀.₃O₀.₉₁N₀.₃₉", "formula": "Al13La30N17O39", "method": "Quenched from the melt with the learned potential PET-MAD, which also gave the vibrations, and relaxed with its cell in r²SCAN (our DFT code). The gap with vibrations is from one snapshot, so its difference from the gap at rest is noisy. A gap is at Γ. It passes over one filled level for every 20 anions, and up to as many empty ones that are spread over fewer than ten atoms. The optical permittivity is from r²SCAN in VASP.", "check_against_measurements": {"summary": "This method failed its check, against 20 barriers for holes by photoemission on MoS₂ and WS₂ of one or more layers. A change of insulator was 1.31 eV off (root mean square), where 0.5 was allowed and predicting no change gives 1.28. The values were 1.0 eV off, and the worst, one each of TiO₂ and ZnO, 2.5 eV. Three changes of channel on silica were 0.95 eV off, against 0.57. Six conduction edges by internal photoemission were from 0.4 eV too low to 1.4 eV too high. These figures are from before hydrogen was tethered to the anions in the melt. The channel's gap, which the barrier for electrons subtracts, is unchecked, as are the density, the permittivity and the bonds.", "properties": {}}, "caveats": ["By our own rule, a cell is partly crystallised if its cations' strongest Bragg peak is over half a perfect crystal's. Glassy ones have 0.15 to 0.4 of it, and some lie between.", "The hybrid's gaps of these glasses can miss those of real films by about 2 eV either way. Silica's is 9.9 eV against a measured 8.9 (Afanas'ev and Stesmans, 2000)."], "quench_ps": 13.8, "partly_crystallised": false, "density_g_cm3": 5.369, "optical_permittivity_zz": 4.4, "gap_ev": {"r2scan": 2.66, "hse06": 3.434, "dielectric_dependent_pbe0": 3.989, "dielectric_dependent_pbe0_with_vibrations": 3.76}, "cations": {"Al": {"anions_around": 4.077, "median_bond_angstrom": 1.844}, "La": {"anions_around": 5.833, "median_bond_angstrom": 2.473}}, "largest_force_left_ev_angstrom": 0.031, "structure_from_learned_potential": {"lattice_angstrom": [[11.805, 0.0, 0.0], [0.0, 11.805, 0.0], [0.0, 0.0, 11.805]], "sites_fractional": [["O", 0.871, 0.8642, 0.2076], ["Al", 0.1968, 0.0296, 0.6792], ["La", 0.8619, 0.381, 0.7772], ["O", 0.1823, 0.8969, 0.7542], ["N", 0.9692, 0.2995, 0.1979], ["La", 0.6721, 0.3661, 0.2825], ["O", 0.8153, 0.1981, 0.7587], ["Al", 0.8777, 0.3628, 0.0825], ["La", 0.3174, 0.5283, 0.0283], ["N", 0.3354, 0.0584, 0.6154], ["La", 0.4161, 0.4687, 0.7458], ["O", 0.4493, 0.3979, 0.939], ["O", 0.5762, 0.3891, 0.6429], ["O", 0.6506, 0.6984, 0.105], ["N", 0.7238, 0.3214, 0.0918], ["La", 0.3935, 0.361, 0.4563], ["O", 0.9521, 0.299, 0.5916], ["O", 0.0347, 0.6275, 0.2392], ["La", 0.1422, 0.3525, 0.627], ["O", 0.3855, 0.7773, 0.5172], ["O", 0.0566, 0.4149, 0.7935], ["La", 0.7097, 0.9029, 0.0735], ["O", 0.347, 0.9876, 0.2621], ["O", 0.5583, 0.9509, 0.3904], ["La", 0.5105, 0.1155, 0.2884], ["O", 0.187, 0.8077, 0.3669], ["O", 0.5401, 0.4687, 0.1773], ["N", 0.5577, 0.2609, 0.4096], ["La", 0.811, 0.658, 0.2223], ["La", 0.3322, 0.037, 0.0757], ["Al", 0.6405, 0.6181, 0.4275], ["La", 0.1765, 0.3239, 0.225], ["N", 0.3949, 0.6786, 0.1596], ["O", 0.0404, 0.7124, 0.02], ["O", 0.3403, 0.5434, 0.5636], ["O", 0.923, 0.8669, 0.4996], ["O", 0.5884, 0.0811, 0.6818], ["La", 0.6421, 0.4892, 0.0086], ["O", 0.2087, 0.8989, 0.0157], ["O", 0.302, 0.2162, 0.3474], ["N", 0.0307, 0.6146, 0.5229], ["La", 0.4143, 0.81, 0.3194], ["Al", 0.0176, 0.5772, 0.0959], ["O", 0.1034, 0.0098, 0.5609], ["La", 0.4893, 0.9385, 0.5887], ["La", 0.8388, 0.6988, 0.5633], ["Al", 0.6684, 0.1767, 0.0775], ["O", 0.4879, 0.6519, 0.9361], ["La", 0.7674, 0.9397, 0.3844], ["La", 0.0809, 0.8326, 0.2006], ["O", 0.7706, 0.8266, 0.9012], ["La", 0.2161, 0.0516, 0.3974], ["O", 0.7388, 0.837, 0.6723], ["N", 0.2602, 0.6142, 0.851], ["La", 0.098, 0.807, 0.5692], ["La", 0.0724, 0.6034, 0.8472], ["O", 0.9091, 0.2823, 0.9493], ["N", 0.4928, 0.606, 0.3817], ["N", 0.7394, 0.0809, 0.9751], ["N", 0.5119, 0.1628, 0.0641], ["La", 0.1132, 0.2561, 0.9253], ["Al", 0.4127, 0.2578, 0.9842], ["O", 0.0819, 0.0312, 0.2503], ["La", 0.9225, 0.1153, 0.1672], ["N", 0.5017, 0.8886, 0.0254], ["Al", 0.5064, 0.7351, 0.0644], ["O", 0.7051, 0.0913, 0.2105], ["La", 0.6581, 0.2201, 0.5818], ["Al", 0.8402, 0.8647, 0.775], ["La", 0.9314, 0.4396, 0.4496], ["Al", 0.6639, 0.5063, 0.6542], ["Al", 0.4413, 0.5553, 0.2472], ["Al", 0.8604, 0.1269, 0.8914], ["N", 0.1639, 0.166, 0.7501], ["O", 0.1227, 0.4872, 0.0377], ["N", 0.8714, 0.5213, 0.0717], ["La", 0.9315, 0.0998, 0.6147], ["Al", 0.3305, 0.1827, 0.7172], ["O", 0.6791, 0.5235, 0.8059], ["N", 0.7561, 0.5242, 0.3725], ["La", 0.1841, 0.5941, 0.3926], ["N", 0.2702, 0.2463, 0.0543], ["N", 0.337, 0.3217, 0.652], ["O", 0.7938, 0.1059, 0.4826], ["O", 0.9608, 0.7737, 0.7493], ["Al", 0.447, 0.6413, 0.5277], ["La", 0.3331, 0.7991, 0.8731], ["O", 0.901, 0.9995, 0.7932], ["O", 0.9938, 0.083, 0.978], ["O", 0.4866, 0.8634, 0.7729], ["La", 0.6246, 0.727, 0.8014], ["O", 0.4017, 0.1725, 0.8523], ["O", 0.3123, 0.4746, 0.2662], ["La", 0.5602, 0.0462, 0.8695], ["La", 0.0499, 0.9057, 0.9065], ["O", 0.8082, 0.493, 0.6165], ["N", 0.5965, 0.6311, 0.5908], ["O", 0.1335, 0.4024, 0.4241], ["O", 0.7166, 0.7476, 0.3977]]}, "structure_after_r2scan": {"lattice_angstrom": [[11.873, 0.382, -0.086], [0.382, 11.763, -0.025], [-0.086, -0.025, 11.927]], "sites_fractional": [["O", 0.8721, 0.8586, 0.211], ["Al", 0.1984, 0.028, 0.679], ["La", 0.8604, 0.3797, 0.7706], ["O", 0.1731, 0.8946, 0.7477], ["N", 0.9974, 0.2898, 0.1641], ["La", 0.6589, 0.3743, 0.2923], ["O", 0.8072, 0.1998, 0.7585], ["Al", 0.8806, 0.363, 0.0791], ["La", 0.319, 0.5309, 0.0268], ["N", 0.3392, 0.0444, 0.6242], ["La", 0.4171, 0.4654, 0.7437], ["O", 0.4427, 0.3908, 0.9368], ["O", 0.5944, 0.3958, 0.6487], ["O", 0.6506, 0.6954, 0.1064], ["N", 0.7349, 0.3177, 0.1123], ["La", 0.3734, 0.3669, 0.4551], ["O", 0.9501, 0.2985, 0.5971], ["O", 0.038, 0.6216, 0.2294], ["La", 0.143, 0.3254, 0.6347], ["O", 0.4016, 0.7843, 0.4886], ["O", 0.0565, 0.4098, 0.7912], ["La", 0.7163, 0.9072, 0.0801], ["O", 0.3591, 0.971, 0.2613], ["O", 0.5662, 0.9798, 0.4014], ["La", 0.4917, 0.1297, 0.2816], ["O", 0.1524, 0.8102, 0.3801], ["O", 0.5267, 0.4666, 0.1658], ["N", 0.5393, 0.2713, 0.4038], ["La", 0.8161, 0.653, 0.2245], ["La", 0.3384, 0.0181, 0.0729], ["Al", 0.6438, 0.6155, 0.4252], ["La", 0.1825, 0.3244, 0.2226], ["N", 0.3981, 0.6874, 0.1629], ["O", 0.0386, 0.7095, 0.0136], ["O", 0.3468, 0.5543, 0.5624], ["O", 0.8978, 0.8955, 0.5206], ["O", 0.5839, 0.0757, 0.6905], ["La", 0.6395, 0.4809, 0.0116], ["O", 0.2165, 0.8933, 0.0017], ["O", 0.2974, 0.2029, 0.3491], ["N", 0.0114, 0.6309, 0.5121], ["La", 0.4755, 0.8096, 0.3128], ["Al", 0.0177, 0.5746, 0.0862], ["O", 0.1037, 0.0226, 0.5593], ["La", 0.502, 0.9257, 0.5959], ["La", 0.8193, 0.7146, 0.5636], ["Al", 0.6749, 0.1774, 0.0871], ["O", 0.4877, 0.6455, 0.9424], ["La", 0.7615, 0.9616, 0.3778], ["La", 0.0792, 0.8254, 0.2009], ["O", 0.7769, 0.837, 0.9092], ["La", 0.2212, 0.028, 0.394], ["O", 0.7238, 0.8399, 0.6893], ["N", 0.2615, 0.6066, 0.8434], ["La", 0.0747, 0.8174, 0.5709], ["La", 0.0731, 0.5993, 0.839], ["O", 0.8995, 0.2847, 0.9431], ["N", 0.5016, 0.5871, 0.3783], ["N", 0.7514, 0.084, 0.9844], ["N", 0.5225, 0.1647, 0.0658], ["La", 0.1116, 0.2578, 0.9362], ["Al", 0.4129, 0.251, 0.9867], ["O", 0.0881, 0.0213, 0.2441], ["La", 0.9306, 0.118, 0.1588], ["N", 0.5068, 0.886, 0.0215], ["Al", 0.5052, 0.7339, 0.0649], ["O", 0.708, 0.0861, 0.2151], ["La", 0.6297, 0.216, 0.5794], ["Al", 0.835, 0.869, 0.7786], ["La", 0.934, 0.4513, 0.465], ["Al", 0.6667, 0.5183, 0.6574], ["Al", 0.434, 0.5577, 0.2461], ["Al", 0.8596, 0.1304, 0.8901], ["N", 0.1739, 0.1649, 0.7565], ["O", 0.1272, 0.4837, 0.0286], ["N", 0.8731, 0.5209, 0.0708], ["La", 0.9183, 0.0999, 0.6124], ["Al", 0.3391, 0.171, 0.7227], ["O", 0.6794, 0.5272, 0.8097], ["N", 0.763, 0.5242, 0.3711], ["La", 0.1743, 0.6008, 0.3954], ["N", 0.2751, 0.2378, 0.0581], ["N", 0.3483, 0.312, 0.6542], ["O", 0.7832, 0.1276, 0.4786], ["O", 0.9531, 0.7719, 0.7479], ["Al", 0.4515, 0.6416, 0.5175], ["La", 0.3307, 0.7924, 0.8587], ["O", 0.8965, 0.9997, 0.7922], ["O", 0.9977, 0.083, 0.9704], ["O", 0.4869, 0.8462, 0.7728], ["La", 0.6335, 0.7282, 0.8303], ["O", 0.4066, 0.1617, 0.859], ["O", 0.3076, 0.4837, 0.2656], ["La", 0.5727, 0.0439, 0.8761], ["La", 0.0491, 0.901, 0.9045], ["O", 0.8122, 0.5142, 0.6238], ["N", 0.5998, 0.6389, 0.5822], ["O", 0.1383, 0.4068, 0.431], ["O", 0.6911, 0.7549, 0.3845]]}, "run_times": ["r²SCAN and HSE06 on the channel in our DFT code, 2 runs (3 to 12 atoms): 17 to 235 s each on 16 vCPUs (AMD EPYC, Intel Xeon).", "melt, quench and vibrations of the glass with PET-MAD, 6 runs (99 atoms): 1,739 to 2,345 s each on 4 vCPUs (AMD EPYC).", "r²SCAN relaxation of the glass in our DFT code, 6 runs (99 atoms): 188 to 431 s each on 16 vCPUs (AMD EPYC).", "levels of the glass in our DFT code, once with HSE06 and twice with dielectric-dependent PBE0, 6 runs (99 atoms): 230 to 363 s each on 16 vCPUs (AMD EPYC).", "melt and quench of the film with PET-MAD, 16 runs (150 atoms): 1,892 to 2,724 s each on 4 vCPUs (AMD EPYC).", "relaxation of the sheet on the film with PET-MAD and D3, 16 runs (186 atoms): 389 to 907 s each on 4 vCPUs (AMD EPYC).", "r²SCAN+rVV10 relaxation of the stack in our DFT code, 16 runs (186 atoms): 154 to 288 s each on 16 vCPUs (AMD EPYC, Intel Xeon)."]}